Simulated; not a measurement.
{"series": "Quadrupole couplings: single H atoms in oxygen vacancies in amorphous Ga–Zn oxide (Ga:Zn = 2:1)", "what_changes": "the site", "about": "These values are gathered from the members' own records, and the series may have further members that aren't given here. A pair of members is compared in the methods that have both. The methods disagree on it if two put it in opposite orders, each by more than any stated margin, and it's otherwise too close to tell if one is within that margin. Signs are counted likewise. A percentage is null where the mean size is within the margin. Agreement between methods doesn't show that they're right.", "quantities": [{"quantity": "the size of ⁷¹Ga's C_Q at the nearest metal to an H on metal at charge −1 (with two electrons trapped on metals), in MHz", "methods_and_checks": ["Plane-wave PAW DFT in VASP 6.6.1, with the potentials In_d, Ga_d_GW, Zn, O and H, at 450 eV, in a periodic amorphous cell of about 72 metal atoms, made self-consistent at the one k-point (¼, ¼, ¼). Each run begins with a rough one in PBEsol, which in a charged cell gives a BRMIX warning, as it starts from neutral atoms. Every run is a single point at a structure that r²SCAN relaxed in our DFT code, in a cell that a learned potential had quenched. A defect's structure is a minimum from a search about one site. It needn't be the lowest there, nor its charge the stable one. The cell has one defect for about 100 O, and a uniform background cancels any charge. Its O are matched to the perfect film's by the least movement, which also names any vacant site, and a distance from the defect is from the nearest of that site and its H. r²SCAN and LAK are meta-GGAs, and HSE06 is a screened hybrid. A quadrupole coupling, as NMR sees it, is C_Q = eQV_zz/h, where V_zz is the largest principal value in size of the electric field gradient at the nucleus, with the atoms at rest and no spin. η is that tensor's asymmetry, from 0 to 1, and near 1 the sign of C_Q means little. Q is 2.85783 for ²H, −25.58 for ¹⁷O, 772 for ¹¹⁵In, 107 for ⁷¹Ga and 122 for ⁶⁷Zn, in mb (Pyykkö, Mol. Phys. 116, 1328, 2018), the last good to 8%. The cores are frozen, so their polarisation is left out. The atoms described are any H, any hydroxyl's O, the nearest metal to any H on metal and, where electrons are trapped, the nearby metal or pair of metals whose spheres gain most s electrons in r²SCAN. Beside an H, those must also match the metals that hold the electrons in our DFT code. If that leaves no O or no metal, the most changed one is added, which is that within 4 Å whose 1s level the defect moves most, up or down. In, Ga and Zn count as bonded to O within 2.65, 2.35 and 2.5 Å, and to H within 2.45, 2.2 and 2.25, and H to O within 1.3. Against PySCF's r²SCAN with all electrons in 11 small molecules, the gradients at In, Ga and Zn were on average 10 to 12% too small with the usual potentials, and 2 to 4% with semicore ones, which free the next s and p shells. With either they were about 4% too small at O, and 3% too large at H. In four cells of amorphous InGaZnO₄, semicore potentials raised In's by 10%, Ga's by 9% and Zn's by 4%. No value here is corrected for that. In five defects' cells with the usual potentials, a cutoff of 600 eV or four k-points moved an element's in r²SCAN by under 1% on average. No larger cell was tried, and no second code has repeated a film. Against seven measured couplings of Zn, Ga and O in crystalline oxides and hydroxides, r²SCAN's median miss was 20%, which misses our bar of 15%, LAK's 20% and HSE06's 18%. r²SCAN's were 20 to 26% too small at three Ga, 43% at the one Zn, and up to 17% too large at three O. With semicore potentials, which we tried afterwards, its median miss was 18%. We found none at In or H, or in a film."], "members": [{"member": "cell 1, site 114, Ga 20 (4 O and 1 H)", "note": "Its form is of a sort that in HSE06 is almost never as stable as charge +1, except in Ga-rich films with no In.", "r²SCAN": 39.8, "LAK": 39.9, "HSE06": 40.4}, {"member": "cell 1, site 127, Ga 7 (3 O and 1 H)", "note": "Its form is of a sort that in HSE06 is almost never as stable as charge +1, except in Ga-rich films with no In.", "r²SCAN": 22.7, "LAK": 22.7, "HSE06": 23.5}, {"member": "cell 1, site 96, from a later search, Ga 17 (3 O and 1 H)", "note": "Its form lies over another that a wider search found at its site. Its form is of a sort that in HSE06 is almost never as stable as charge +1, except in Ga-rich films with no In.", "r²SCAN": 25.9, "LAK": 26.0, "HSE06": 26.6}, {"member": "cell 2, site 149, Ga 15 (4 O and 1 H)", "note": "Its form is of a sort that in HSE06 is almost never as stable as charge +1, except in Ga-rich films with no In.", "r²SCAN": 12.5, "LAK": 12.6, "HSE06": 12.7}, {"member": "cell 2, site 156, Ga 5 (3 O and 1 H)", "note": "Its form is of a sort that in HSE06 is almost never as stable as charge +1, except in Ga-rich films with no In.", "r²SCAN": 17.0, "LAK": 17.0, "HSE06": 17.5}, {"member": "cell 3, site 101, Ga 31 (4 O and 1 H)", "note": "Its form is of a sort that in HSE06 is almost never as stable as charge +1, except in Ga-rich films with no In.", "r²SCAN": 25.2, "LAK": 25.7, "HSE06": 26.1}, {"note": "Its form is of a sort that in HSE06 is almost never as stable as charge +1, except in Ga-rich films with no In.", "r²SCAN": 13.9, "LAK": 14.1, "HSE06": 14.5}, {"member": "cell 3, site 93, Ga 21 (4 O and 1 H)", "note": "Its form is of a sort that in HSE06 is almost never as stable as charge +1, except in Ga-rich films with no In.", "r²SCAN": 21.5, "LAK": 21.7, "HSE06": 21.9}, {"member": "cell 4, site 104, Ga 34 (4 O and 1 H)", "note": "Its form is of a sort that in HSE06 is almost never as stable as charge +1, except in Ga-rich films with no In.", "r²SCAN": 13.5, "LAK": 13.4, "HSE06": 14.4}, {"member": "cell 5, site 118, Ga 29 (4 O and 1 H)", "note": "Its form lies over another that a wider search found at its site. Its form is of a sort that in HSE06 is almost never as stable as charge +1, except in Ga-rich films with no In.", "r²SCAN": 17.7, "LAK": 17.7, "HSE06": 18.4}, {"note": "Its form is of a sort that in HSE06 is almost never as stable as charge +1, except in Ga-rich films with no In.", "r²SCAN": 25.8, "LAK": 25.8, "HSE06": 26.7}, {"member": "cell 5, site 164, Ga 15 (3 O and 1 H)", "note": "Its form is of a sort that in HSE06 is almost never as stable as charge +1, except in Ga-rich films with no In.", "r²SCAN": 15.8, "LAK": 15.7, "HSE06": 16.3}, {"member": "cell 6, site 112, Ga 4 (3 O and 1 H)", "note": "Its form is of a sort that in HSE06 is almost never as stable as charge +1, except in Ga-rich films with no In.", "r²SCAN": 25.0, "LAK": 24.9, "HSE06": 25.7}, {"member": "cell 6, site 79, Ga 40 (3 O and 1 H)", "note": "Its form is of a sort that in HSE06 is almost never as stable as charge +1, except in Ga-rich films with no In.", "r²SCAN": 34.1, "LAK": 34.1, "HSE06": 34.7}, {"member": "cell 7, site 112, Ga 41 (4 O and 1 H)", "note": "Its form is shallow in r²SCAN, and may ionise in a larger cell. Its form lies over another that a wider search found at its site. Its form is of a sort that in HSE06 is almost never as stable as charge +1, except in Ga-rich films with no In.", "r²SCAN": 7.6, "LAK": 7.8, "HSE06": 7.8}, {"member": "cell 7, site 136, Ga 24 (3 O and 1 H)", "note": "Its form leaves a lasting rearrangement of the film. Its form is of a sort that in HSE06 is almost never as stable as charge +1, except in Ga-rich films with no In.", "r²SCAN": 13.0, "LAK": 13.1, "HSE06": 13.7}, {"member": "cell 7, site 140, Ga 14 (3 O and 1 H)", "note": "Its form is of a sort that in HSE06 is almost never as stable as charge +1, except in Ga-rich films with no In.", "r²SCAN": 29.0, "LAK": 29.2, "HSE06": 29.7}, {"member": "cell 8, site 138, Ga 13 (3 O and 1 H)", "note": "Its form leaves a lasting rearrangement of the film. Its form lies over another that a wider search found at its site. Its form is of a sort that in HSE06 is almost never as stable as charge +1, except in Ga-rich films with no In.", "r²SCAN": 12.9, "LAK": 12.9, "HSE06": 13.2}, {"member": "cell 8, site 148, Ga 32 (3 O and 1 H)", "note": "Its form leaves a lasting rearrangement of the film. Its form is of a sort that in HSE06 is almost never as stable as charge +1, except in Ga-rich films with no In.", "r²SCAN": 10.5, "LAK": 10.7, "HSE06": 10.8}, {"member": "cell 8, site 160, Ga 33 (4 O and 1 H)", "note": "Its form lies over another that a wider search found at its site. Its form is of a sort that in HSE06 is almost never as stable as charge +1, except in Ga-rich films with no In.", "r²SCAN": 23.4, "LAK": 23.8, "HSE06": 24.1}], "agreement": {"margin": 0.2, "all methods": {"on_each_member's_sign": {"agree": 20, "disagree": 0}, "on_each_pair's_order": {"agree": 185, "disagree": 0, "too_close_to_tell": 5}}, "LAK against r²SCAN": {"on_each_member's_sign": {"agree": 20, "disagree": 0}, "on_each_pair's_order": {"agree": 186, "disagree": 0, "too_close_to_tell": 4}, "mean_difference": 0.1, "mean_absolute_difference_as_percent_of_the_mean_size": 0.6, "mean_absolute_difference_in_changes_between_members_as_percent_of_their_mean_size": 1.8}, "HSE06 against r²SCAN": {"on_each_member's_sign": {"agree": 20, "disagree": 0}, "on_each_pair's_order": {"agree": 186, "disagree": 0, "too_close_to_tell": 4}, "mean_difference": 0.595, "mean_absolute_difference_as_percent_of_the_mean_size": 2.9, "mean_absolute_difference_in_changes_between_members_as_percent_of_their_mean_size": 2.7}}}, {"quantity": "the size of ⁷¹Ga's C_Q at the nearest metal to an H on metal at charge +1, in MHz", "methods_and_checks": ["Plane-wave PAW DFT in VASP 6.6.1, with the potentials In_d, Ga_d_GW, Zn, O and H, at 450 eV, in a periodic amorphous cell of about 72 metal atoms, made self-consistent at the one k-point (¼, ¼, ¼). Each run begins with a rough one in PBEsol, which in a charged cell gives a BRMIX warning, as it starts from neutral atoms. Every run is a single point at a structure that r²SCAN relaxed in our DFT code, in a cell that a learned potential had quenched. A defect's structure is a minimum from a search about one site. It needn't be the lowest there, nor its charge the stable one. The cell has one defect for about 100 O, and a uniform background cancels any charge. Its O are matched to the perfect film's by the least movement, which also names any vacant site, and a distance from the defect is from the nearest of that site and its H. r²SCAN and LAK are meta-GGAs, and HSE06 is a screened hybrid. A quadrupole coupling, as NMR sees it, is C_Q = eQV_zz/h, where V_zz is the largest principal value in size of the electric field gradient at the nucleus, with the atoms at rest and no spin. η is that tensor's asymmetry, from 0 to 1, and near 1 the sign of C_Q means little. Q is 2.85783 for ²H, −25.58 for ¹⁷O, 772 for ¹¹⁵In, 107 for ⁷¹Ga and 122 for ⁶⁷Zn, in mb (Pyykkö, Mol. Phys. 116, 1328, 2018), the last good to 8%. The cores are frozen, so their polarisation is left out. The atoms described are any H, any hydroxyl's O, the nearest metal to any H on metal and, where electrons are trapped, the nearby metal or pair of metals whose spheres gain most s electrons in r²SCAN. Beside an H, those must also match the metals that hold the electrons in our DFT code. If that leaves no O or no metal, the most changed one is added, which is that within 4 Å whose 1s level the defect moves most, up or down. In, Ga and Zn count as bonded to O within 2.65, 2.35 and 2.5 Å, and to H within 2.45, 2.2 and 2.25, and H to O within 1.3. Against PySCF's r²SCAN with all electrons in 11 small molecules, the gradients at In, Ga and Zn were on average 10 to 12% too small with the usual potentials, and 2 to 4% with semicore ones, which free the next s and p shells. With either they were about 4% too small at O, and 3% too large at H. In four cells of amorphous InGaZnO₄, semicore potentials raised In's by 10%, Ga's by 9% and Zn's by 4%. No value here is corrected for that. In five defects' cells with the usual potentials, a cutoff of 600 eV or four k-points moved an element's in r²SCAN by under 1% on average. No larger cell was tried, and no second code has repeated a film. Against seven measured couplings of Zn, Ga and O in crystalline oxides and hydroxides, r²SCAN's median miss was 20%, which misses our bar of 15%, LAK's 20% and HSE06's 18%. r²SCAN's were 20 to 26% too small at three Ga, 43% at the one Zn, and up to 17% too large at three O. With semicore potentials, which we tried afterwards, its median miss was 18%. We found none at In or H, or in a film."], "members": [{"member": "cell 1, site 114, Ga 32 (3 O and 1 H)", "r²SCAN": 20.5, "LAK": 20.5, "HSE06": 21.2}, {"member": "cell 1, site 127, Ga 28 (3 O and 1 H)", "r²SCAN": 21.2, "LAK": 21.1, "HSE06": 21.7}, {"member": "cell 1, site 96, Ga 17 (3 O and 1 H)", "r²SCAN": 19.2, "LAK": 19.1, "HSE06": 19.9}, {"member": "cell 2, site 126, Ga 8 (3 O and 1 H)", "r²SCAN": 21.1, "HSE06": 21.5}, {"member": "cell 2, site 149, Ga 15 (4 O and 1 H)", "note": "Its form leaves a lasting rearrangement of the film.", "r²SCAN": 14.2, "LAK": 14.1, "HSE06": 14.4}, {"member": "cell 2, site 156, Ga 5 (4 O and 1 H)", "r²SCAN": 17.1, "LAK": 17.2, "HSE06": 17.8}, {"member": "cell 3, site 101, Ga 7 (3 O and 1 H)", "r²SCAN": 11.7, "LAK": 11.7, "HSE06": 12.4}, {"r²SCAN": 9.5, "LAK": 9.8, "HSE06": 10.2}, {"member": "cell 3, site 93, Ga 40 (3 O and 1 H)", "r²SCAN": 25.7, "LAK": 25.6, "HSE06": 26.2}, {"member": "cell 4, site 104, Ga 34 (4 O and 1 H)", "note": "Its form leaves a lasting rearrangement of the film.", "r²SCAN": 28.7, "LAK": 28.4, "HSE06": 29.3}, {"member": "cell 4, site 160, Ga 38 (3 O and 1 H)", "r²SCAN": 19.6, "LAK": 19.3, "HSE06": 19.8}, {"member": "cell 4, site 161, Ga 42 (3 O and 1 H)", "r²SCAN": 26.6, "LAK": 26.6, "HSE06": 27.4}, {"member": "cell 5, site 118, Ga 33 (3 O and 1 H)", "r²SCAN": 21.1, "LAK": 21.1, "HSE06": 21.8}, {"member": "cell 5, site 164, Ga 15 (3 O and 1 H)", "note": "Its form leaves a lasting rearrangement of the film.", "r²SCAN": 12.7, "LAK": 12.7, "HSE06": 13.2}, {"LAK": 21.1, "HSE06": 22.3}, {"member": "cell 6, site 112, Ga 39 (3 O and 1 H)", "r²SCAN": 28.1, "LAK": 27.9, "HSE06": 28.7}, {"member": "cell 6, site 79, Ga 40 (3 O and 1 H)", "note": "Its form lies over another that a wider search found at its site.", "r²SCAN": 17.8, "LAK": 17.8, "HSE06": 18.6}, {"member": "cell 6, site 79, from a later search, Ga 40 (3 O and 1 H)", "r²SCAN": 28.3, "LAK": 28.1, "HSE06": 28.8}, {"member": "cell 7, site 112, Ga 41 (4 O and 1 H)", "r²SCAN": 10.2, "LAK": 10.3, "HSE06": 10.7}, {"member": "cell 7, site 136, Ga 24 (3 O and 1 H)", "r²SCAN": 18.6, "LAK": 18.6, "HSE06": 19.3}, {"member": "cell 7, site 140, Ga 45 (3 O and 1 H)", "note": "Its form leaves a lasting rearrangement of the film.", "r²SCAN": 13.3, "LAK": 13.3, "HSE06": 14.3}, {"member": "cell 8, site 148, Ga 32 (3 O and 1 H)", "note": "Its form leaves a lasting rearrangement of the film.", "r²SCAN": 12.9, "LAK": 12.8, "HSE06": 13.1}, {"member": "cell 8, site 160, Ga 33 (4 O and 1 H)", "r²SCAN": 8.4, "LAK": 8.6, "HSE06": 8.5}]}, {"quantity": "the size of ⁷¹Ga's C_Q at a metal with a share of the trapped electrons at charge −1 (with two electrons trapped on metals), in MHz", "methods_and_checks": ["Plane-wave PAW DFT in VASP 6.6.1, with the potentials In_d, Ga_d_GW, Zn, O and H, at 450 eV, in a periodic amorphous cell of about 72 metal atoms, made self-consistent at the one k-point (¼, ¼, ¼). Each run begins with a rough one in PBEsol, which in a charged cell gives a BRMIX warning, as it starts from neutral atoms. Every run is a single point at a structure that r²SCAN relaxed in our DFT code, in a cell that a learned potential had quenched. A defect's structure is a minimum from a search about one site. It needn't be the lowest there, nor its charge the stable one. The cell has one defect for about 100 O, and a uniform background cancels any charge. Its O are matched to the perfect film's by the least movement, which also names any vacant site, and a distance from the defect is from the nearest of that site and its H. r²SCAN and LAK are meta-GGAs, and HSE06 is a screened hybrid. A quadrupole coupling, as NMR sees it, is C_Q = eQV_zz/h, where V_zz is the largest principal value in size of the electric field gradient at the nucleus, with the atoms at rest and no spin. η is that tensor's asymmetry, from 0 to 1, and near 1 the sign of C_Q means little. Q is 2.85783 for ²H, −25.58 for ¹⁷O, 772 for ¹¹⁵In, 107 for ⁷¹Ga and 122 for ⁶⁷Zn, in mb (Pyykkö, Mol. Phys. 116, 1328, 2018), the last good to 8%. The cores are frozen, so their polarisation is left out. The atoms described are any H, any hydroxyl's O, the nearest metal to any H on metal and, where electrons are trapped, the nearby metal or pair of metals whose spheres gain most s electrons in r²SCAN. Beside an H, those must also match the metals that hold the electrons in our DFT code. If that leaves no O or no metal, the most changed one is added, which is that within 4 Å whose 1s level the defect moves most, up or down. In, Ga and Zn count as bonded to O within 2.65, 2.35 and 2.5 Å, and to H within 2.45, 2.2 and 2.25, and H to O within 1.3. Against PySCF's r²SCAN with all electrons in 11 small molecules, the gradients at In, Ga and Zn were on average 10 to 12% too small with the usual potentials, and 2 to 4% with semicore ones, which free the next s and p shells. With either they were about 4% too small at O, and 3% too large at H. In four cells of amorphous InGaZnO₄, semicore potentials raised In's by 10%, Ga's by 9% and Zn's by 4%. No value here is corrected for that. In five defects' cells with the usual potentials, a cutoff of 600 eV or four k-points moved an element's in r²SCAN by under 1% on average. No larger cell was tried, and no second code has repeated a film. Against seven measured couplings of Zn, Ga and O in crystalline oxides and hydroxides, r²SCAN's median miss was 20%, which misses our bar of 15%, LAK's 20% and HSE06's 18%. r²SCAN's were 20 to 26% too small at three Ga, 43% at the one Zn, and up to 17% too large at three O. With semicore potentials, which we tried afterwards, its median miss was 18%. We found none at In or H, or in a film."], "members": [{"member": "cell 1, site 114, Ga 32 (3 O)", "note": "Its form is of a sort that in HSE06 is almost never as stable as charge +1, except in Ga-rich films with no In.", "r²SCAN": 23.9, "LAK": 25.3, "HSE06": 25.0}, {"member": "cell 1, site 114, Ga 45 (4 O)", "note": "Its form is of a sort that in HSE06 is almost never as stable as charge +1, except in Ga-rich films with no In.", "r²SCAN": 17.8, "LAK": 19.4, "HSE06": 18.6}, {"member": "cell 1, site 127, Ga 28 (3 O)", "note": "Its form is of a sort that in HSE06 is almost never as stable as charge +1, except in Ga-rich films with no In.", "r²SCAN": 32.2, "LAK": 33.9, "HSE06": 33.6}, {"member": "cell 1, site 96, Ga 12 (2 O and 1 H)", "note": "Its form lies over another that a wider search found at its site. Its form is of a sort that in HSE06 is almost never as stable as charge +1, except in Ga-rich films with no In.", "LAK": 21.9, "HSE06": 21.7}, {"member": "cell 1, site 96, Ga 17 (3 O)", "note": "Its form lies over another that a wider search found at its site. Its form is of a sort that in HSE06 is almost never as stable as charge +1, except in Ga-rich films with no In.", "r²SCAN": 18.2, "LAK": 19.4, "HSE06": 19.4}, {"member": "cell 1, site 96, from a later search, Ga 12 (2 O and 1 H)", "note": "Its form lies over another that a wider search found at its site. Its form is of a sort that in HSE06 is almost never as stable as charge +1, except in Ga-rich films with no In.", "r²SCAN": 34.9, "LAK": 35.9, "HSE06": 36.5}, {"member": "cell 2, site 126, Ga 24 (3 O and 1 H)", "note": "Its form leaves a lasting rearrangement of the film. Its form lies over another that a wider search found at its site. Its form is of a sort that in HSE06 is almost never as stable as charge +1, except in Ga-rich films with no In.", "r²SCAN": 17.5, "LAK": 19.1, "HSE06": 18.3}, {"member": "cell 2, site 126, Ga 34 (3 O)", "note": "Its form leaves a lasting rearrangement of the film. Its form lies over another that a wider search found at its site. Its form is of a sort that in HSE06 is almost never as stable as charge +1, except in Ga-rich films with no In.", "r²SCAN": 25.9, "LAK": 27.1, "HSE06": 27.0}, {"member": "cell 2, site 126, from a later search, Ga 8 (3 O)", "note": "Its form leaves a lasting rearrangement of the film. Its form is of a sort that in HSE06 is almost never as stable as charge +1, except in Ga-rich films with no In.", "r²SCAN": 29.2, "LAK": 29.9, "HSE06": 30.0}, {"member": "cell 2, site 149, Ga 25 (3 O)", "note": "Its form is of a sort that in HSE06 is almost never as stable as charge +1, except in Ga-rich films with no In.", "r²SCAN": 31.3, "LAK": 32.6, "HSE06": 32.5}, {"member": "cell 2, site 149, Ga 40 (3 O)", "note": "Its form is of a sort that in HSE06 is almost never as stable as charge +1, except in Ga-rich films with no In.", "r²SCAN": 11.5, "LAK": 13.1, "HSE06": 12.2}, {"member": "cell 2, site 156, Ga 12 (3 O)", "note": "Its form is of a sort that in HSE06 is almost never as stable as charge +1, except in Ga-rich films with no In.", "r²SCAN": 30.4, "LAK": 31.4, "HSE06": 31.2}, {"member": "cell 2, site 156, Ga 44 (3 O)", "note": "Its form is of a sort that in HSE06 is almost never as stable as charge +1, except in Ga-rich films with no In.", "r²SCAN": 21.7, "LAK": 22.3, "HSE06": 22.3}, {"member": "cell 3, site 101, Ga 0 (3 O)", "note": "Its form is of a sort that in HSE06 is almost never as stable as charge +1, except in Ga-rich films with no In.", "r²SCAN": 24.6, "LAK": 25.4, "HSE06": 25.5}, {"member": "cell 3, site 101, Ga 7 (3 O and 1 H)", "note": "Its form is of a sort that in HSE06 is almost never as stable as charge +1, except in Ga-rich films with no In.", "r²SCAN": 23.1, "LAK": 24.5, "HSE06": 24.4}, {"note": "Its form is of a sort that in HSE06 is almost never as stable as charge +1, except in Ga-rich films with no In.", "LAK": 35.5, "HSE06": 36.2}, {"member": "cell 3, site 93, Ga 40 (3 O)", "note": "Its form is of a sort that in HSE06 is almost never as stable as charge +1, except in Ga-rich films with no In.", "r²SCAN": 33.7, "LAK": 34.5}, {"member": "cell 4, site 104, Ga 10 (3 O)", "note": "Its form is of a sort that in HSE06 is almost never as stable as charge +1, except in Ga-rich films with no In.", "r²SCAN": 19.8, "LAK": 21.2, "HSE06": 21.1}, {"member": "cell 4, site 104, Ga 18 (3 O)", "note": "Its form is of a sort that in HSE06 is almost never as stable as charge +1, except in Ga-rich films with no In.", "r²SCAN": 14.8, "LAK": 15.4, "HSE06": 15.4}, {"member": "cell 4, site 160, Ga 38 (3 O)", "note": "Its form lies over another that a wider search found at its site. Its form is of a sort that in HSE06 is almost never as stable as charge +1, except in Ga-rich films with no In.", "r²SCAN": 18.7, "LAK": 20.0, "HSE06": 19.4}, {"member": "cell 4, site 160, Ga 5 (3 O)", "note": "Its form lies over another that a wider search found at its site. Its form is of a sort that in HSE06 is almost never as stable as charge +1, except in Ga-rich films with no In.", "r²SCAN": 30.9, "LAK": 32.3, "HSE06": 32.3}, {"member": "cell 4, site 161, Ga 42 (2 O and 1 H)", "note": "Its form lies over another that a wider search found at its site. Its form is of a sort that in HSE06 is almost never as stable as charge +1, except in Ga-rich films with no In.", "r²SCAN": 41.8, "LAK": 43.3, "HSE06": 42.9}, {"member": "cell 5, site 118, Ga 33 (3 O)", "note": "Its form lies over another that a wider search found at its site. Its form is of a sort that in HSE06 is almost never as stable as charge +1, except in Ga-rich films with no In.", "r²SCAN": 25.5, "LAK": 27.1, "HSE06": 26.7}, {"note": "Its form is of a sort that in HSE06 is almost never as stable as charge +1, except in Ga-rich films with no In.", "r²SCAN": 18.5, "LAK": 19.2}, {"note": "Its form is of a sort that in HSE06 is almost never as stable as charge +1, except in Ga-rich films with no In.", "r²SCAN": 25.6, "LAK": 27.0, "HSE06": 26.6}, {"member": "cell 5, site 164, Ga 26 (3 O)", "note": "Its form is of a sort that in HSE06 is almost never as stable as charge +1, except in Ga-rich films with no In.", "r²SCAN": 31.7, "LAK": 33.1, "HSE06": 33.1}, {"note": "Its form is of a sort that in HSE06 is almost never as stable as charge +1, except in Ga-rich films with no In."}, {"member": "cell 6, site 112, Ga 29 (3 O)", "note": "Its form is of a sort that in HSE06 is almost never as stable as charge +1, except in Ga-rich films with no In.", "r²SCAN": 25.7, "LAK": 27.2, "HSE06": 26.8}, {"member": "cell 6, site 112, Ga 39 (3 O)", "note": "Its form is of a sort that in HSE06 is almost never as stable as charge +1, except in Ga-rich films with no In.", "r²SCAN": 16.7, "LAK": 17.8, "HSE06": 17.5}, {"member": "cell 6, site 79, Ga 24 (3 O)", "note": "Its form is of a sort that in HSE06 is almost never as stable as charge +1, except in Ga-rich films with no In.", "r²SCAN": 20.7, "LAK": 22.4, "HSE06": 21.7}, {"member": "cell 6, site 79, Ga 35 (3 O)", "note": "Its form is of a sort that in HSE06 is almost never as stable as charge +1, except in Ga-rich films with no In.", "r²SCAN": 23.3, "LAK": 24.4, "HSE06": 24.2}, {"member": "cell 7, site 112, Ga 13 (3 O)", "note": "Its form is shallow in r²SCAN, and may ionise in a larger cell. Its form lies over another that a wider search found at its site. Its form is of a sort that in HSE06 is almost never as stable as charge +1, except in Ga-rich films with no In.", "r²SCAN": 16.4, "LAK": 17.0, "HSE06": 17.6}, {"member": "cell 7, site 136, Ga 12 (3 O)", "note": "Its form leaves a lasting rearrangement of the film. Its form is of a sort that in HSE06 is almost never as stable as charge +1, except in Ga-rich films with no In.", "r²SCAN": 26.6, "LAK": 27.3, "HSE06": 27.8}, {"member": "cell 7, site 136, Ga 7 (3 O)", "note": "Its form leaves a lasting rearrangement of the film. Its form is of a sort that in HSE06 is almost never as stable as charge +1, except in Ga-rich films with no In.", "r²SCAN": 23.9, "LAK": 25.3, "HSE06": 25.0}, {"member": "cell 7, site 140, Ga 18 (3 O)", "note": "Its form is of a sort that in HSE06 is almost never as stable as charge +1, except in Ga-rich films with no In.", "r²SCAN": 18.0, "LAK": 19.6, "HSE06": 19.2}, {"member": "cell 7, site 140, Ga 45 (3 O and 1 H)", "note": "Its form is of a sort that in HSE06 is almost never as stable as charge +1, except in Ga-rich films with no In.", "r²SCAN": 24.2, "LAK": 25.7, "HSE06": 25.6}, {"member": "cell 8, site 138, Ga 39 (3 O)", "note": "Its form leaves a lasting rearrangement of the film. Its form lies over another that a wider search found at its site. Its form is of a sort that in HSE06 is almost never as stable as charge +1, except in Ga-rich films with no In.", "r²SCAN": 30.8, "LAK": 31.9, "HSE06": 32.4}, {"member": "cell 8, site 148, Ga 35 (3 O)", "note": "Its form leaves a lasting rearrangement of the film. Its form is of a sort that in HSE06 is almost never as stable as charge +1, except in Ga-rich films with no In.", "r²SCAN": 26.9, "LAK": 27.6, "HSE06": 28.3}, {"member": "cell 8, site 160, Ga 15 (3 O)", "note": "Its form lies over another that a wider search found at its site. Its form is of a sort that in HSE06 is almost never as stable as charge +1, except in Ga-rich films with no In.", "r²SCAN": 18.5, "LAK": 19.2, "HSE06": 19.2}, {"member": "cell 8, site 160, Ga 6 (3 O)", "note": "Its form lies over another that a wider search found at its site. Its form is of a sort that in HSE06 is almost never as stable as charge +1, except in Ga-rich films with no In.", "r²SCAN": 24.5, "LAK": 26.0, "HSE06": 25.7}]}, {"quantity": "the size of ²H's C_Q at an H on metal at charge −1 (with two electrons trapped on metals), in MHz", "methods_and_checks": ["Plane-wave PAW DFT in VASP 6.6.1, with the potentials In_d, Ga_d_GW, Zn, O and H, at 450 eV, in a periodic amorphous cell of about 72 metal atoms, made self-consistent at the one k-point (¼, ¼, ¼). Each run begins with a rough one in PBEsol, which in a charged cell gives a BRMIX warning, as it starts from neutral atoms. Every run is a single point at a structure that r²SCAN relaxed in our DFT code, in a cell that a learned potential had quenched. A defect's structure is a minimum from a search about one site. It needn't be the lowest there, nor its charge the stable one. The cell has one defect for about 100 O, and a uniform background cancels any charge. Its O are matched to the perfect film's by the least movement, which also names any vacant site, and a distance from the defect is from the nearest of that site and its H. r²SCAN and LAK are meta-GGAs, and HSE06 is a screened hybrid. A quadrupole coupling, as NMR sees it, is C_Q = eQV_zz/h, where V_zz is the largest principal value in size of the electric field gradient at the nucleus, with the atoms at rest and no spin. η is that tensor's asymmetry, from 0 to 1, and near 1 the sign of C_Q means little. Q is 2.85783 for ²H, −25.58 for ¹⁷O, 772 for ¹¹⁵In, 107 for ⁷¹Ga and 122 for ⁶⁷Zn, in mb (Pyykkö, Mol. Phys. 116, 1328, 2018), the last good to 8%. The cores are frozen, so their polarisation is left out. The atoms described are any H, any hydroxyl's O, the nearest metal to any H on metal and, where electrons are trapped, the nearby metal or pair of metals whose spheres gain most s electrons in r²SCAN. Beside an H, those must also match the metals that hold the electrons in our DFT code. If that leaves no O or no metal, the most changed one is added, which is that within 4 Å whose 1s level the defect moves most, up or down. In, Ga and Zn count as bonded to O within 2.65, 2.35 and 2.5 Å, and to H within 2.45, 2.2 and 2.25, and H to O within 1.3. Against PySCF's r²SCAN with all electrons in 11 small molecules, the gradients at In, Ga and Zn were on average 10 to 12% too small with the usual potentials, and 2 to 4% with semicore ones, which free the next s and p shells. With either they were about 4% too small at O, and 3% too large at H. In four cells of amorphous InGaZnO₄, semicore potentials raised In's by 10%, Ga's by 9% and Zn's by 4%. No value here is corrected for that. In five defects' cells with the usual potentials, a cutoff of 600 eV or four k-points moved an element's in r²SCAN by under 1% on average. No larger cell was tried, and no second code has repeated a film. Against seven measured couplings of Zn, Ga and O in crystalline oxides and hydroxides, r²SCAN's median miss was 20%, which misses our bar of 15%, LAK's 20% and HSE06's 18%. r²SCAN's were 20 to 26% too small at three Ga, 43% at the one Zn, and up to 17% too large at three O. With semicore potentials, which we tried afterwards, its median miss was 18%. We found none at In or H, or in a film."], "members": [{"note": "Its form is of a sort that in HSE06 is almost never as stable as charge +1, except in Ga-rich films with no In.", "r²SCAN": 0.077, "LAK": 0.081, "HSE06": 0.078}, {"note": "Its form is of a sort that in HSE06 is almost never as stable as charge +1, except in Ga-rich films with no In.", "r²SCAN": 0.076, "LAK": 0.079, "HSE06": 0.077}, {"note": "Its form lies over another that a wider search found at its site. Its form is of a sort that in HSE06 is almost never as stable as charge +1, except in Ga-rich films with no In.", "r²SCAN": 0.091, "LAK": 0.095, "HSE06": 0.093}, {"note": "Its form lies over another that a wider search found at its site. Its form is of a sort that in HSE06 is almost never as stable as charge +1, except in Ga-rich films with no In.", "r²SCAN": 0.059, "LAK": 0.061, "HSE06": 0.061}, {"note": "Its form leaves a lasting rearrangement of the film. Its form lies over another that a wider search found at its site. Its form is of a sort that in HSE06 is almost never as stable as charge +1, except in Ga-rich films with no In.", "r²SCAN": 0.049, "LAK": 0.051, "HSE06": 0.052}, {"note": "Its form leaves a lasting rearrangement of the film. Its form is of a sort that in HSE06 is almost never as stable as charge +1, except in Ga-rich films with no In.", "r²SCAN": 0.07, "LAK": 0.072, "HSE06": 0.073}, {"note": "Its form is of a sort that in HSE06 is almost never as stable as charge +1, except in Ga-rich films with no In.", "r²SCAN": 0.059, "LAK": 0.062, "HSE06": 0.061}, {"note": "Its form is of a sort that in HSE06 is almost never as stable as charge +1, except in Ga-rich films with no In.", "r²SCAN": 0.057, "LAK": 0.059, "HSE06": 0.059}, {"note": "Its form is of a sort that in HSE06 is almost never as stable as charge +1, except in Ga-rich films with no In.", "r²SCAN": 0.087, "LAK": 0.09, "HSE06": 0.089}, {"note": "Its form is of a sort that in HSE06 is almost never as stable as charge +1, except in Ga-rich films with no In.", "r²SCAN": 0.081, "LAK": 0.085, "HSE06": 0.084}, {"note": "Its form is of a sort that in HSE06 is almost never as stable as charge +1, except in Ga-rich films with no In.", "r²SCAN": 0.078, "LAK": 0.081, "HSE06": 0.08}, {"note": "Its form is of a sort that in HSE06 is almost never as stable as charge +1, except in Ga-rich films with no In.", "r²SCAN": 0.072, "LAK": 0.075, "HSE06": 0.076}, {"note": "Its form lies over another that a wider search found at its site. Its form is of a sort that in HSE06 is almost never as stable as charge +1, except in Ga-rich films with no In.", "r²SCAN": 0.035}, {"note": "Its form lies over another that a wider search found at its site. Its form is of a sort that in HSE06 is almost never as stable as charge +1, except in Ga-rich films with no In.", "r²SCAN": 0.091, "LAK": 0.093, "HSE06": 0.093}, {"note": "Its form lies over another that a wider search found at its site. Its form is of a sort that in HSE06 is almost never as stable as charge +1, except in Ga-rich films with no In.", "LAK": 0.04, "HSE06": 0.04}, {"note": "Its form is of a sort that in HSE06 is almost never as stable as charge +1, except in Ga-rich films with no In.", "r²SCAN": 0.079, "LAK": 0.082, "HSE06": 0.079}, {"note": "Its form is of a sort that in HSE06 is almost never as stable as charge +1, except in Ga-rich films with no In.", "r²SCAN": 0.076, "LAK": 0.08, "HSE06": 0.077}, {"note": "Its form is of a sort that in HSE06 is almost never as stable as charge +1, except in Ga-rich films with no In."}, {"note": "Its form is of a sort that in HSE06 is almost never as stable as charge +1, except in Ga-rich films with no In.", "r²SCAN": 0.078, "LAK": 0.082, "HSE06": 0.079}, {"note": "Its form is of a sort that in HSE06 is almost never as stable as charge +1, except in Ga-rich films with no In.", "r²SCAN": 0.085, "LAK": 0.089, "HSE06": 0.085}, {"note": "Its form is shallow in r²SCAN, and may ionise in a larger cell. Its form lies over another that a wider search found at its site. Its form is of a sort that in HSE06 is almost never as stable as charge +1, except in Ga-rich films with no In.", "r²SCAN": 0.093, "LAK": 0.096, "HSE06": 0.096}, {"note": "Its form leaves a lasting rearrangement of the film. Its form is of a sort that in HSE06 is almost never as stable as charge +1, except in Ga-rich films with no In.", "r²SCAN": 0.089, "LAK": 0.092, "HSE06": 0.091}, {"note": "Its form is of a sort that in HSE06 is almost never as stable as charge +1, except in Ga-rich films with no In.", "r²SCAN": 0.083, "LAK": 0.087, "HSE06": 0.084}, {"note": "Its form leaves a lasting rearrangement of the film. Its form lies over another that a wider search found at its site. Its form is of a sort that in HSE06 is almost never as stable as charge +1, except in Ga-rich films with no In.", "r²SCAN": 0.062, "LAK": 0.064, "HSE06": 0.064}, {"note": "Its form leaves a lasting rearrangement of the film. Its form is of a sort that in HSE06 is almost never as stable as charge +1, except in Ga-rich films with no In.", "r²SCAN": 0.072, "LAK": 0.074, "HSE06": 0.073}, {"note": "Its form lies over another that a wider search found at its site. Its form is of a sort that in HSE06 is almost never as stable as charge +1, except in Ga-rich films with no In.", "r²SCAN": 0.077, "LAK": 0.08, "HSE06": 0.08}]}, {"quantity": "the size of ²H's C_Q at an H on metal at charge +1, in MHz", "methods_and_checks": ["Plane-wave PAW DFT in VASP 6.6.1, with the potentials In_d, Ga_d_GW, Zn, O and H, at 450 eV, in a periodic amorphous cell of about 72 metal atoms, made self-consistent at the one k-point (¼, ¼, ¼). Each run begins with a rough one in PBEsol, which in a charged cell gives a BRMIX warning, as it starts from neutral atoms. Every run is a single point at a structure that r²SCAN relaxed in our DFT code, in a cell that a learned potential had quenched. A defect's structure is a minimum from a search about one site. It needn't be the lowest there, nor its charge the stable one. The cell has one defect for about 100 O, and a uniform background cancels any charge. Its O are matched to the perfect film's by the least movement, which also names any vacant site, and a distance from the defect is from the nearest of that site and its H. r²SCAN and LAK are meta-GGAs, and HSE06 is a screened hybrid. A quadrupole coupling, as NMR sees it, is C_Q = eQV_zz/h, where V_zz is the largest principal value in size of the electric field gradient at the nucleus, with the atoms at rest and no spin. η is that tensor's asymmetry, from 0 to 1, and near 1 the sign of C_Q means little. Q is 2.85783 for ²H, −25.58 for ¹⁷O, 772 for ¹¹⁵In, 107 for ⁷¹Ga and 122 for ⁶⁷Zn, in mb (Pyykkö, Mol. Phys. 116, 1328, 2018), the last good to 8%. The cores are frozen, so their polarisation is left out. The atoms described are any H, any hydroxyl's O, the nearest metal to any H on metal and, where electrons are trapped, the nearby metal or pair of metals whose spheres gain most s electrons in r²SCAN. Beside an H, those must also match the metals that hold the electrons in our DFT code. If that leaves no O or no metal, the most changed one is added, which is that within 4 Å whose 1s level the defect moves most, up or down. In, Ga and Zn count as bonded to O within 2.65, 2.35 and 2.5 Å, and to H within 2.45, 2.2 and 2.25, and H to O within 1.3. Against PySCF's r²SCAN with all electrons in 11 small molecules, the gradients at In, Ga and Zn were on average 10 to 12% too small with the usual potentials, and 2 to 4% with semicore ones, which free the next s and p shells. With either they were about 4% too small at O, and 3% too large at H. In four cells of amorphous InGaZnO₄, semicore potentials raised In's by 10%, Ga's by 9% and Zn's by 4%. No value here is corrected for that. In five defects' cells with the usual potentials, a cutoff of 600 eV or four k-points moved an element's in r²SCAN by under 1% on average. No larger cell was tried, and no second code has repeated a film. Against seven measured couplings of Zn, Ga and O in crystalline oxides and hydroxides, r²SCAN's median miss was 20%, which misses our bar of 15%, LAK's 20% and HSE06's 18%. r²SCAN's were 20 to 26% too small at three Ga, 43% at the one Zn, and up to 17% too large at three O. With semicore potentials, which we tried afterwards, its median miss was 18%. We found none at In or H, or in a film."], "members": [{"r²SCAN": 0.079, "LAK": 0.082, "HSE06": 0.082}, {"r²SCAN": 0.095, "LAK": 0.099, "HSE06": 0.098}, {"r²SCAN": 0.071, "LAK": 0.074, "HSE06": 0.072}, {"r²SCAN": 0.077, "LAK": 0.08, "HSE06": 0.078}, {"note": "Its form leaves a lasting rearrangement of the film.", "r²SCAN": 0.063, "LAK": 0.066, "HSE06": 0.064}, {"r²SCAN": 0.053, "LAK": 0.055, "HSE06": 0.057}, {"LAK": 0.071, "HSE06": 0.071}, {"r²SCAN": 0.069, "LAK": 0.072, "HSE06": 0.07}, {"note": "Its form leaves a lasting rearrangement of the film.", "r²SCAN": 0.077, "LAK": 0.081, "HSE06": 0.078}, {"r²SCAN": 0.074, "LAK": 0.077, "HSE06": 0.074}, {"r²SCAN": 0.075, "LAK": 0.079, "HSE06": 0.075}, {"r²SCAN": 0.063, "LAK": 0.066, "HSE06": 0.064}, {"note": "Its form leaves a lasting rearrangement of the film.", "r²SCAN": 0.073, "LAK": 0.076, "HSE06": 0.075}, {"r²SCAN": 0.062, "LAK": 0.064, "HSE06": 0.063}, {"r²SCAN": 0.072, "LAK": 0.075, "HSE06": 0.073}, {"note": "Its form lies over another that a wider search found at its site.", "r²SCAN": 0.062, "LAK": 0.064, "HSE06": 0.064}, {"r²SCAN": 0.074, "LAK": 0.077, "HSE06": 0.074}, {"r²SCAN": 0.083, "LAK": 0.085, "HSE06": 0.085}, {"r²SCAN": 0.073, "LAK": 0.076, "HSE06": 0.075}, {"note": "Its form leaves a lasting rearrangement of the film.", "r²SCAN": 0.087, "LAK": 0.09, "HSE06": 0.091}, {"r²SCAN": 0.071, "LAK": 0.073, "HSE06": 0.074}, {"note": "Its form leaves a lasting rearrangement of the film.", "r²SCAN": 0.071, "LAK": 0.074, "HSE06": 0.072}, {"r²SCAN": 0.073, "LAK": 0.076, "HSE06": 0.076}]}, {"quantity": "the size of ¹⁷O's C_Q at the most changed O within 4 Å at charge −1 (with two electrons trapped on metals), in MHz", "methods_and_checks": ["Plane-wave PAW DFT in VASP 6.6.1, with the potentials In_d, Ga_d_GW, Zn, O and H, at 450 eV, in a periodic amorphous cell of about 72 metal atoms, made self-consistent at the one k-point (¼, ¼, ¼). Each run begins with a rough one in PBEsol, which in a charged cell gives a BRMIX warning, as it starts from neutral atoms. Every run is a single point at a structure that r²SCAN relaxed in our DFT code, in a cell that a learned potential had quenched. A defect's structure is a minimum from a search about one site. It needn't be the lowest there, nor its charge the stable one. The cell has one defect for about 100 O, and a uniform background cancels any charge. Its O are matched to the perfect film's by the least movement, which also names any vacant site, and a distance from the defect is from the nearest of that site and its H. r²SCAN and LAK are meta-GGAs, and HSE06 is a screened hybrid. A quadrupole coupling, as NMR sees it, is C_Q = eQV_zz/h, where V_zz is the largest principal value in size of the electric field gradient at the nucleus, with the atoms at rest and no spin. η is that tensor's asymmetry, from 0 to 1, and near 1 the sign of C_Q means little. Q is 2.85783 for ²H, −25.58 for ¹⁷O, 772 for ¹¹⁵In, 107 for ⁷¹Ga and 122 for ⁶⁷Zn, in mb (Pyykkö, Mol. Phys. 116, 1328, 2018), the last good to 8%. The cores are frozen, so their polarisation is left out. The atoms described are any H, any hydroxyl's O, the nearest metal to any H on metal and, where electrons are trapped, the nearby metal or pair of metals whose spheres gain most s electrons in r²SCAN. Beside an H, those must also match the metals that hold the electrons in our DFT code. If that leaves no O or no metal, the most changed one is added, which is that within 4 Å whose 1s level the defect moves most, up or down. In, Ga and Zn count as bonded to O within 2.65, 2.35 and 2.5 Å, and to H within 2.45, 2.2 and 2.25, and H to O within 1.3. Against PySCF's r²SCAN with all electrons in 11 small molecules, the gradients at In, Ga and Zn were on average 10 to 12% too small with the usual potentials, and 2 to 4% with semicore ones, which free the next s and p shells. With either they were about 4% too small at O, and 3% too large at H. In four cells of amorphous InGaZnO₄, semicore potentials raised In's by 10%, Ga's by 9% and Zn's by 4%. No value here is corrected for that. In five defects' cells with the usual potentials, a cutoff of 600 eV or four k-points moved an element's in r²SCAN by under 1% on average. No larger cell was tried, and no second code has repeated a film. Against seven measured couplings of Zn, Ga and O in crystalline oxides and hydroxides, r²SCAN's median miss was 20%, which misses our bar of 15%, LAK's 20% and HSE06's 18%. r²SCAN's were 20 to 26% too small at three Ga, 43% at the one Zn, and up to 17% too large at three O. With semicore potentials, which we tried afterwards, its median miss was 18%. We found none at In or H, or in a film."], "members": [{"member": "cell 1, site 114, O 139 (Ga3)", "note": "Its form is of a sort that in HSE06 is almost never as stable as charge +1, except in Ga-rich films with no In.", "r²SCAN": 5.57, "LAK": 5.26, "HSE06": 5.79}, {"member": "cell 1, site 127, O 161 (Ga2Zn)", "note": "Its form is of a sort that in HSE06 is almost never as stable as charge +1, except in Ga-rich films with no In.", "r²SCAN": 6.11, "LAK": 5.77, "HSE06": 6.29}, {"member": "cell 1, site 96, O 141 (Ga2Zn2)", "note": "Its form lies over another that a wider search found at its site. Its form is of a sort that in HSE06 is almost never as stable as charge +1, except in Ga-rich films with no In.", "r²SCAN": 4.67, "LAK": 4.52, "HSE06": 4.77}, {"member": "cell 1, site 96, from a later search, O 141 (GaZn2)", "note": "Its form lies over another that a wider search found at its site. Its form is of a sort that in HSE06 is almost never as stable as charge +1, except in Ga-rich films with no In.", "r²SCAN": 4.02, "LAK": 3.88, "HSE06": 4.11}, {"member": "cell 2, site 126, O 80 (Ga2)", "note": "Its form leaves a lasting rearrangement of the film. Its form lies over another that a wider search found at its site. Its form is of a sort that in HSE06 is almost never as stable as charge +1, except in Ga-rich films with no In.", "r²SCAN": 4.63, "LAK": 4.32, "HSE06": 4.85}, {"member": "cell 2, site 126, from a later search, O 119 (Ga3)", "note": "Its form leaves a lasting rearrangement of the film. Its form is of a sort that in HSE06 is almost never as stable as charge +1, except in Ga-rich films with no In.", "r²SCAN": 3.48, "LAK": 3.29, "HSE06": 3.61}, {"member": "cell 2, site 149, O 95 (Ga2Zn)", "note": "Its form is of a sort that in HSE06 is almost never as stable as charge +1, except in Ga-rich films with no In.", "r²SCAN": 5.38, "LAK": 5.07, "HSE06": 5.49}, {"note": "Its form is of a sort that in HSE06 is almost never as stable as charge +1, except in Ga-rich films with no In.", "r²SCAN": 6.01, "LAK": 5.63, "HSE06": 6.23}, {"note": "Its form is of a sort that in HSE06 is almost never as stable as charge +1, except in Ga-rich films with no In.", "r²SCAN": 4.85, "LAK": 4.5, "HSE06": 5.05}, {"note": "Its form is of a sort that in HSE06 is almost never as stable as charge +1, except in Ga-rich films with no In.", "r²SCAN": 5.97, "LAK": 5.56, "HSE06": 6.11}, {"member": "cell 3, site 93, O 90 (Ga3)", "note": "Its form is of a sort that in HSE06 is almost never as stable as charge +1, except in Ga-rich films with no In.", "r²SCAN": 5.6, "LAK": 5.3, "HSE06": 5.73}, {"member": "cell 4, site 104, O 98 (Ga2Zn)", "note": "Its form is of a sort that in HSE06 is almost never as stable as charge +1, except in Ga-rich films with no In.", "r²SCAN": 5.68, "LAK": 5.34, "HSE06": 5.84}, {"member": "cell 4, site 160, O 75 (Ga2Zn)", "note": "Its form lies over another that a wider search found at its site. Its form is of a sort that in HSE06 is almost never as stable as charge +1, except in Ga-rich films with no In.", "LAK": 4.67, "HSE06": 5.26}, {"member": "cell 4, site 161, O 74 (Ga2Zn)", "note": "Its form lies over another that a wider search found at its site. Its form is of a sort that in HSE06 is almost never as stable as charge +1, except in Ga-rich films with no In.", "r²SCAN": 5.28, "LAK": 5.04, "HSE06": 5.39}, {"member": "cell 5, site 118, O 156 (Ga2Zn2)", "note": "Its form lies over another that a wider search found at its site. Its form is of a sort that in HSE06 is almost never as stable as charge +1, except in Ga-rich films with no In.", "r²SCAN": 2.28, "LAK": 2.19, "HSE06": 2.39}, {"note": "Its form is of a sort that in HSE06 is almost never as stable as charge +1, except in Ga-rich films with no In.", "r²SCAN": 3.84, "LAK": 3.39, "HSE06": 4.0}, {"member": "cell 5, site 164, O 150 (Ga2Zn)", "note": "Its form is of a sort that in HSE06 is almost never as stable as charge +1, except in Ga-rich films with no In.", "r²SCAN": 5.59, "LAK": 5.32, "HSE06": 5.75}, {"note": "Its form is of a sort that in HSE06 is almost never as stable as charge +1, except in Ga-rich films with no In."}, {"member": "cell 6, site 112, O 114 (GaZn2)", "note": "Its form is of a sort that in HSE06 is almost never as stable as charge +1, except in Ga-rich films with no In.", "r²SCAN": 5.17, "HSE06": 5.28}, {"member": "cell 6, site 79, O 90 (Ga2Zn)", "note": "Its form is of a sort that in HSE06 is almost never as stable as charge +1, except in Ga-rich films with no In.", "r²SCAN": 4.06, "LAK": 3.7, "HSE06": 4.28}, {"member": "cell 7, site 112, O 82 (Ga3)", "note": "Its form is shallow in r²SCAN, and may ionise in a larger cell. Its form lies over another that a wider search found at its site. Its form is of a sort that in HSE06 is almost never as stable as charge +1, except in Ga-rich films with no In.", "r²SCAN": 4.58, "LAK": 4.35, "HSE06": 4.75}, {"member": "cell 7, site 136, O 157 (Ga2Zn2)", "note": "Its form leaves a lasting rearrangement of the film. Its form is of a sort that in HSE06 is almost never as stable as charge +1, except in Ga-rich films with no In.", "r²SCAN": 2.72, "LAK": 2.61, "HSE06": 2.8}, {"member": "cell 7, site 140, O 101 (Ga3)", "note": "Its form is of a sort that in HSE06 is almost never as stable as charge +1, except in Ga-rich films with no In.", "r²SCAN": 5.69, "LAK": 5.36, "HSE06": 5.84}, {"member": "cell 8, site 138, O 73 (Ga3)", "note": "Its form leaves a lasting rearrangement of the film. Its form lies over another that a wider search found at its site. Its form is of a sort that in HSE06 is almost never as stable as charge +1, except in Ga-rich films with no In.", "r²SCAN": 5.73, "LAK": 5.44, "HSE06": 5.85}, {"member": "cell 8, site 148, O 75 (GaZn2)", "note": "Its form leaves a lasting rearrangement of the film. Its form is of a sort that in HSE06 is almost never as stable as charge +1, except in Ga-rich films with no In.", "r²SCAN": 4.85, "LAK": 4.51, "HSE06": 5.04}, {"member": "cell 8, site 160, O 100 (Ga2Zn)", "note": "Its form lies over another that a wider search found at its site. Its form is of a sort that in HSE06 is almost never as stable as charge +1, except in Ga-rich films with no In.", "r²SCAN": 5.4, "LAK": 5.03, "HSE06": 5.61}]}, {"quantity": "the size of ¹⁷O's C_Q at the most changed O within 4 Å at charge +1, in MHz", "methods_and_checks": ["Plane-wave PAW DFT in VASP 6.6.1, with the potentials In_d, Ga_d_GW, Zn, O and H, at 450 eV, in a periodic amorphous cell of about 72 metal atoms, made self-consistent at the one k-point (¼, ¼, ¼). Each run begins with a rough one in PBEsol, which in a charged cell gives a BRMIX warning, as it starts from neutral atoms. Every run is a single point at a structure that r²SCAN relaxed in our DFT code, in a cell that a learned potential had quenched. A defect's structure is a minimum from a search about one site. It needn't be the lowest there, nor its charge the stable one. The cell has one defect for about 100 O, and a uniform background cancels any charge. Its O are matched to the perfect film's by the least movement, which also names any vacant site, and a distance from the defect is from the nearest of that site and its H. r²SCAN and LAK are meta-GGAs, and HSE06 is a screened hybrid. A quadrupole coupling, as NMR sees it, is C_Q = eQV_zz/h, where V_zz is the largest principal value in size of the electric field gradient at the nucleus, with the atoms at rest and no spin. η is that tensor's asymmetry, from 0 to 1, and near 1 the sign of C_Q means little. Q is 2.85783 for ²H, −25.58 for ¹⁷O, 772 for ¹¹⁵In, 107 for ⁷¹Ga and 122 for ⁶⁷Zn, in mb (Pyykkö, Mol. Phys. 116, 1328, 2018), the last good to 8%. The cores are frozen, so their polarisation is left out. The atoms described are any H, any hydroxyl's O, the nearest metal to any H on metal and, where electrons are trapped, the nearby metal or pair of metals whose spheres gain most s electrons in r²SCAN. Beside an H, those must also match the metals that hold the electrons in our DFT code. If that leaves no O or no metal, the most changed one is added, which is that within 4 Å whose 1s level the defect moves most, up or down. In, Ga and Zn count as bonded to O within 2.65, 2.35 and 2.5 Å, and to H within 2.45, 2.2 and 2.25, and H to O within 1.3. Against PySCF's r²SCAN with all electrons in 11 small molecules, the gradients at In, Ga and Zn were on average 10 to 12% too small with the usual potentials, and 2 to 4% with semicore ones, which free the next s and p shells. With either they were about 4% too small at O, and 3% too large at H. In four cells of amorphous InGaZnO₄, semicore potentials raised In's by 10%, Ga's by 9% and Zn's by 4%. No value here is corrected for that. In five defects' cells with the usual potentials, a cutoff of 600 eV or four k-points moved an element's in r²SCAN by under 1% on average. No larger cell was tried, and no second code has repeated a film. Against seven measured couplings of Zn, Ga and O in crystalline oxides and hydroxides, r²SCAN's median miss was 20%, which misses our bar of 15%, LAK's 20% and HSE06's 18%. r²SCAN's were 20 to 26% too small at three Ga, 43% at the one Zn, and up to 17% too large at three O. With semicore potentials, which we tried afterwards, its median miss was 18%. We found none at In or H, or in a film."], "members": [{"member": "cell 1, site 114, O 86 (Ga3)", "r²SCAN": 5.77, "LAK": 5.33, "HSE06": 6.02}, {"member": "cell 1, site 127, O 125 (GaZn2)", "r²SCAN": 4.98, "LAK": 4.67, "HSE06": 5.14}, {"member": "cell 1, site 96, O 141 (Ga2Zn2)", "r²SCAN": 2.45, "LAK": 2.36, "HSE06": 2.53}, {"member": "cell 2, site 126, O 136 (Ga2Zn2)", "r²SCAN": 2.96, "LAK": 2.81, "HSE06": 3.08}, {"member": "cell 2, site 149, O 144 (Ga2Zn)", "note": "Its form leaves a lasting rearrangement of the film.", "r²SCAN": 6.46, "LAK": 6.09, "HSE06": 6.65}, {"r²SCAN": 5.79, "LAK": 5.41, "HSE06": 6.0}, {"member": "cell 3, site 101, O 89 (Ga2Zn)", "r²SCAN": 5.14, "LAK": 4.85, "HSE06": 5.3}, {"r²SCAN": 5.68, "LAK": 5.3, "HSE06": 5.84}, {"member": "cell 3, site 93, O 104 (Ga2Zn2)", "r²SCAN": 2.89, "LAK": 2.8, "HSE06": 3.0}, {"member": "cell 4, site 104, O 87 (GaZn2)", "note": "Its form leaves a lasting rearrangement of the film.", "r²SCAN": 3.45, "LAK": 3.16, "HSE06": 3.6}, {"member": "cell 4, site 160, O 90 (Ga3)", "r²SCAN": 5.74, "LAK": 5.29, "HSE06": 5.95}, {"member": "cell 4, site 161, O 165 (GaZn2)", "r²SCAN": 5.96, "LAK": 5.73, "HSE06": 6.07}, {"member": "cell 5, site 118, O 96 (Ga3)", "r²SCAN": 6.12, "LAK": 5.78, "HSE06": 6.31}, {"member": "cell 5, site 164, O 144 (Ga3)", "note": "Its form leaves a lasting rearrangement of the film.", "r²SCAN": 5.55, "LAK": 5.25, "HSE06": 5.74}, {"r²SCAN": 2.97, "LAK": 2.75, "HSE06": 3.16}, {"member": "cell 6, site 112, O 75 (Ga3Zn)", "r²SCAN": 4.43, "LAK": 4.21, "HSE06": 4.57}, {"member": "cell 6, site 79, O 154 (Ga2Zn)", "note": "Its form lies over another that a wider search found at its site.", "r²SCAN": 4.66, "LAK": 4.25, "HSE06": 4.88}, {"member": "cell 6, site 79, from a later search, O 79 (Ga2)", "r²SCAN": 5.0, "LAK": 4.67, "HSE06": 5.24}, {"member": "cell 7, site 112, O 82 (Ga3)", "r²SCAN": 5.63, "LAK": 5.27, "HSE06": 5.82}, {"member": "cell 7, site 136, O 109 (Ga2Zn)", "r²SCAN": 5.81, "LAK": 5.37, "HSE06": 5.99}, {"member": "cell 7, site 140, O 137 (Ga2Zn)", "note": "Its form leaves a lasting rearrangement of the film.", "r²SCAN": 5.29, "LAK": 4.99, "HSE06": 5.5}, {"member": "cell 8, site 138, O 148 (GaZn2)", "r²SCAN": 5.76, "LAK": 5.38, "HSE06": 5.91}, {"member": "cell 8, site 148, O 94 (Ga3)", "note": "Its form leaves a lasting rearrangement of the film.", "r²SCAN": 5.58, "LAK": 5.22, "HSE06": 5.76}, {"member": "cell 8, site 160, O 165 (Ga3)", "r²SCAN": 5.34, "LAK": 5.04, "HSE06": 5.5}]}, {"quantity": "the size of ⁶⁷Zn's C_Q at a metal with a share of the trapped electrons at charge −1 (with two electrons trapped on metals), in MHz", "methods_and_checks": ["Plane-wave PAW DFT in VASP 6.6.1, with the potentials In_d, Ga_d_GW, Zn, O and H, at 450 eV, in a periodic amorphous cell of about 72 metal atoms, made self-consistent at the one k-point (¼, ¼, ¼). Each run begins with a rough one in PBEsol, which in a charged cell gives a BRMIX warning, as it starts from neutral atoms. Every run is a single point at a structure that r²SCAN relaxed in our DFT code, in a cell that a learned potential had quenched. A defect's structure is a minimum from a search about one site. It needn't be the lowest there, nor its charge the stable one. The cell has one defect for about 100 O, and a uniform background cancels any charge. Its O are matched to the perfect film's by the least movement, which also names any vacant site, and a distance from the defect is from the nearest of that site and its H. r²SCAN and LAK are meta-GGAs, and HSE06 is a screened hybrid. A quadrupole coupling, as NMR sees it, is C_Q = eQV_zz/h, where V_zz is the largest principal value in size of the electric field gradient at the nucleus, with the atoms at rest and no spin. η is that tensor's asymmetry, from 0 to 1, and near 1 the sign of C_Q means little. Q is 2.85783 for ²H, −25.58 for ¹⁷O, 772 for ¹¹⁵In, 107 for ⁷¹Ga and 122 for ⁶⁷Zn, in mb (Pyykkö, Mol. Phys. 116, 1328, 2018), the last good to 8%. The cores are frozen, so their polarisation is left out. The atoms described are any H, any hydroxyl's O, the nearest metal to any H on metal and, where electrons are trapped, the nearby metal or pair of metals whose spheres gain most s electrons in r²SCAN. Beside an H, those must also match the metals that hold the electrons in our DFT code. If that leaves no O or no metal, the most changed one is added, which is that within 4 Å whose 1s level the defect moves most, up or down. In, Ga and Zn count as bonded to O within 2.65, 2.35 and 2.5 Å, and to H within 2.45, 2.2 and 2.25, and H to O within 1.3. Against PySCF's r²SCAN with all electrons in 11 small molecules, the gradients at In, Ga and Zn were on average 10 to 12% too small with the usual potentials, and 2 to 4% with semicore ones, which free the next s and p shells. With either they were about 4% too small at O, and 3% too large at H. In four cells of amorphous InGaZnO₄, semicore potentials raised In's by 10%, Ga's by 9% and Zn's by 4%. No value here is corrected for that. In five defects' cells with the usual potentials, a cutoff of 600 eV or four k-points moved an element's in r²SCAN by under 1% on average. No larger cell was tried, and no second code has repeated a film. Against seven measured couplings of Zn, Ga and O in crystalline oxides and hydroxides, r²SCAN's median miss was 20%, which misses our bar of 15%, LAK's 20% and HSE06's 18%. r²SCAN's were 20 to 26% too small at three Ga, 43% at the one Zn, and up to 17% too large at three O. With semicore potentials, which we tried afterwards, its median miss was 18%. We found none at In or H, or in a film."], "members": [{"member": "cell 1, site 96, from a later search, Zn 53 (2 O)", "note": "Its form lies over another that a wider search found at its site. Its form is of a sort that in HSE06 is almost never as stable as charge +1, except in Ga-rich films with no In.", "r²SCAN": 44.6, "LAK": 45.3, "HSE06": 45.3}, {"member": "cell 2, site 126, from a later search, Zn 63 (3 O)", "note": "Its form leaves a lasting rearrangement of the film. Its form is of a sort that in HSE06 is almost never as stable as charge +1, except in Ga-rich films with no In.", "r²SCAN": 12.4, "LAK": 13.5, "HSE06": 13.5}, {"note": "Its form is of a sort that in HSE06 is almost never as stable as charge +1, except in Ga-rich films with no In.", "r²SCAN": 42.2, "LAK": 42.7, "HSE06": 44.4}, {"member": "cell 3, site 93, Zn 59 (3 O)", "note": "Its form is of a sort that in HSE06 is almost never as stable as charge +1, except in Ga-rich films with no In.", "r²SCAN": 23.8, "LAK": 24.5, "HSE06": 24.4}, {"member": "cell 4, site 161, Zn 69 (3 O)", "note": "Its form lies over another that a wider search found at its site. Its form is of a sort that in HSE06 is almost never as stable as charge +1, except in Ga-rich films with no In.", "r²SCAN": 19.7, "HSE06": 20.0}, {"member": "cell 5, site 118, Zn 54 (3 O and 1 H)", "note": "Its form lies over another that a wider search found at its site. Its form is of a sort that in HSE06 is almost never as stable as charge +1, except in Ga-rich films with no In.", "r²SCAN": 18.5, "LAK": 18.4, "HSE06": 18.9}, {"member": "cell 5, site 164, Zn 60 (3 O)", "note": "Its form is of a sort that in HSE06 is almost never as stable as charge +1, except in Ga-rich films with no In.", "r²SCAN": 21.9, "LAK": 22.8, "HSE06": 22.7}, {"note": "Its form is of a sort that in HSE06 is almost never as stable as charge +1, except in Ga-rich films with no In."}, {"member": "cell 7, site 112, Zn 55 (3 O)", "note": "Its form is shallow in r²SCAN, and may ionise in a larger cell. Its form lies over another that a wider search found at its site. Its form is of a sort that in HSE06 is almost never as stable as charge +1, except in Ga-rich films with no In.", "r²SCAN": 13.5, "LAK": 13.8, "HSE06": 14.2}, {"member": "cell 8, site 138, Zn 68 (3 O)", "note": "Its form leaves a lasting rearrangement of the film. Its form lies over another that a wider search found at its site. Its form is of a sort that in HSE06 is almost never as stable as charge +1, except in Ga-rich films with no In.", "r²SCAN": 30.5, "LAK": 31.3, "HSE06": 32.4}, {"member": "cell 8, site 148, Zn 57 (3 O)", "note": "Its form leaves a lasting rearrangement of the film. Its form is of a sort that in HSE06 is almost never as stable as charge +1, except in Ga-rich films with no In.", "r²SCAN": 25.8, "LAK": 26.1, "HSE06": 27.5}]}, {"quantity": "the size of ⁶⁷Zn's C_Q at the nearest metal to an H on metal at charge −1 (with two electrons trapped on metals), in MHz", "methods_and_checks": ["Plane-wave PAW DFT in VASP 6.6.1, with the potentials In_d, Ga_d_GW, Zn, O and H, at 450 eV, in a periodic amorphous cell of about 72 metal atoms, made self-consistent at the one k-point (¼, ¼, ¼). Each run begins with a rough one in PBEsol, which in a charged cell gives a BRMIX warning, as it starts from neutral atoms. Every run is a single point at a structure that r²SCAN relaxed in our DFT code, in a cell that a learned potential had quenched. A defect's structure is a minimum from a search about one site. It needn't be the lowest there, nor its charge the stable one. The cell has one defect for about 100 O, and a uniform background cancels any charge. Its O are matched to the perfect film's by the least movement, which also names any vacant site, and a distance from the defect is from the nearest of that site and its H. r²SCAN and LAK are meta-GGAs, and HSE06 is a screened hybrid. A quadrupole coupling, as NMR sees it, is C_Q = eQV_zz/h, where V_zz is the largest principal value in size of the electric field gradient at the nucleus, with the atoms at rest and no spin. η is that tensor's asymmetry, from 0 to 1, and near 1 the sign of C_Q means little. Q is 2.85783 for ²H, −25.58 for ¹⁷O, 772 for ¹¹⁵In, 107 for ⁷¹Ga and 122 for ⁶⁷Zn, in mb (Pyykkö, Mol. Phys. 116, 1328, 2018), the last good to 8%. The cores are frozen, so their polarisation is left out. The atoms described are any H, any hydroxyl's O, the nearest metal to any H on metal and, where electrons are trapped, the nearby metal or pair of metals whose spheres gain most s electrons in r²SCAN. Beside an H, those must also match the metals that hold the electrons in our DFT code. If that leaves no O or no metal, the most changed one is added, which is that within 4 Å whose 1s level the defect moves most, up or down. In, Ga and Zn count as bonded to O within 2.65, 2.35 and 2.5 Å, and to H within 2.45, 2.2 and 2.25, and H to O within 1.3. Against PySCF's r²SCAN with all electrons in 11 small molecules, the gradients at In, Ga and Zn were on average 10 to 12% too small with the usual potentials, and 2 to 4% with semicore ones, which free the next s and p shells. With either they were about 4% too small at O, and 3% too large at H. In four cells of amorphous InGaZnO₄, semicore potentials raised In's by 10%, Ga's by 9% and Zn's by 4%. No value here is corrected for that. In five defects' cells with the usual potentials, a cutoff of 600 eV or four k-points moved an element's in r²SCAN by under 1% on average. No larger cell was tried, and no second code has repeated a film. Against seven measured couplings of Zn, Ga and O in crystalline oxides and hydroxides, r²SCAN's median miss was 20%, which misses our bar of 15%, LAK's 20% and HSE06's 18%. r²SCAN's were 20 to 26% too small at three Ga, 43% at the one Zn, and up to 17% too large at three O. With semicore potentials, which we tried afterwards, its median miss was 18%. We found none at In or H, or in a film."], "members": [{"member": "cell 2, site 126, Zn 54 (3 O and 1 H)", "note": "Its form leaves a lasting rearrangement of the film. Its form lies over another that a wider search found at its site. Its form is of a sort that in HSE06 is almost never as stable as charge +1, except in Ga-rich films with no In.", "r²SCAN": 20.7, "LAK": 20.9, "HSE06": 21.7}, {"member": "cell 2, site 126, from a later search, Zn 54 (3 O and 1 H)", "note": "Its form leaves a lasting rearrangement of the film. Its form is of a sort that in HSE06 is almost never as stable as charge +1, except in Ga-rich films with no In.", "r²SCAN": 15.9, "LAK": 16.0, "HSE06": 16.4}, {"member": "cell 4, site 160, Zn 64 (3 O and 1 H)", "note": "Its form lies over another that a wider search found at its site. Its form is of a sort that in HSE06 is almost never as stable as charge +1, except in Ga-rich films with no In.", "r²SCAN": 19.6, "LAK": 19.7, "HSE06": 20.2}], "agreement": {"margin": 0.2, "all methods": {"on_each_member's_sign": {"agree": 3, "disagree": 0}, "on_each_pair's_order": {"agree": 3, "disagree": 0}}, "LAK against r²SCAN": {"on_each_member's_sign": {"agree": 3, "disagree": 0}, "on_each_pair's_order": {"agree": 3, "disagree": 0}, "mean_difference": 0.133, "mean_absolute_difference_as_percent_of_the_mean_size": 0.7, "mean_absolute_difference_in_changes_between_members_as_percent_of_their_mean_size": 2.1}, "HSE06 against r²SCAN": {"on_each_member's_sign": {"agree": 3, "disagree": 0}, "on_each_pair's_order": {"agree": 3, "disagree": 0}, "mean_difference": 0.7, "mean_absolute_difference_as_percent_of_the_mean_size": 3.7, "mean_absolute_difference_in_changes_between_members_as_percent_of_their_mean_size": 10.4}}}, {"quantity": "the size of ⁶⁷Zn's C_Q at the nearest metal to an H on metal at charge +1, in MHz", "methods_and_checks": ["Plane-wave PAW DFT in VASP 6.6.1, with the potentials In_d, Ga_d_GW, Zn, O and H, at 450 eV, in a periodic amorphous cell of about 72 metal atoms, made self-consistent at the one k-point (¼, ¼, ¼). Each run begins with a rough one in PBEsol, which in a charged cell gives a BRMIX warning, as it starts from neutral atoms. Every run is a single point at a structure that r²SCAN relaxed in our DFT code, in a cell that a learned potential had quenched. A defect's structure is a minimum from a search about one site. It needn't be the lowest there, nor its charge the stable one. The cell has one defect for about 100 O, and a uniform background cancels any charge. Its O are matched to the perfect film's by the least movement, which also names any vacant site, and a distance from the defect is from the nearest of that site and its H. r²SCAN and LAK are meta-GGAs, and HSE06 is a screened hybrid. A quadrupole coupling, as NMR sees it, is C_Q = eQV_zz/h, where V_zz is the largest principal value in size of the electric field gradient at the nucleus, with the atoms at rest and no spin. η is that tensor's asymmetry, from 0 to 1, and near 1 the sign of C_Q means little. Q is 2.85783 for ²H, −25.58 for ¹⁷O, 772 for ¹¹⁵In, 107 for ⁷¹Ga and 122 for ⁶⁷Zn, in mb (Pyykkö, Mol. Phys. 116, 1328, 2018), the last good to 8%. The cores are frozen, so their polarisation is left out. The atoms described are any H, any hydroxyl's O, the nearest metal to any H on metal and, where electrons are trapped, the nearby metal or pair of metals whose spheres gain most s electrons in r²SCAN. Beside an H, those must also match the metals that hold the electrons in our DFT code. If that leaves no O or no metal, the most changed one is added, which is that within 4 Å whose 1s level the defect moves most, up or down. In, Ga and Zn count as bonded to O within 2.65, 2.35 and 2.5 Å, and to H within 2.45, 2.2 and 2.25, and H to O within 1.3. Against PySCF's r²SCAN with all electrons in 11 small molecules, the gradients at In, Ga and Zn were on average 10 to 12% too small with the usual potentials, and 2 to 4% with semicore ones, which free the next s and p shells. With either they were about 4% too small at O, and 3% too large at H. In four cells of amorphous InGaZnO₄, semicore potentials raised In's by 10%, Ga's by 9% and Zn's by 4%. No value here is corrected for that. In five defects' cells with the usual potentials, a cutoff of 600 eV or four k-points moved an element's in r²SCAN by under 1% on average. No larger cell was tried, and no second code has repeated a film. Against seven measured couplings of Zn, Ga and O in crystalline oxides and hydroxides, r²SCAN's median miss was 20%, which misses our bar of 15%, LAK's 20% and HSE06's 18%. r²SCAN's were 20 to 26% too small at three Ga, 43% at the one Zn, and up to 17% too large at three O. With semicore potentials, which we tried afterwards, its median miss was 18%. We found none at In or H, or in a film."], "members": [{"member": "cell 8, site 138, Zn 68 (3 O and 1 H)", "r²SCAN": 23.9, "LAK": 24.5, "HSE06": 24.3}]}]}